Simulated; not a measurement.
{"material": "amorphous C₇₈H₂₂ at 2.661 g/cm³", "nominal_atomic_percent": {"C": 78.0, "H": 22.0}, "how_its_cells_were_made": "Learned potentials (NEPs) cooled 6 melts of about 118 atoms (starting temperature 4000 K) at 8.8 to 35 K/ps, at the stated density. Of several coolings of each, the amorphous one of lowest energy was annealed by the learned potential PET-MAD. The amorphous ones were 5 from NEP89. VASP, in r²SCAN+rVV10 without spin, then relaxed each glass's atoms at 0 K. Springs hindered gas molecules from forming while it was hot. The density is an input. So fast a quench leaves far more dangling bonds than a real film has, and the composition may really crystallise or unmix.", "remarks": ["Some of these results are doubtful; see the notes after them."], "cell": "Number 4 of 5. One cell's values scatter about the glass's.", "atoms_in_the_cell": {"C": 93, "H": 26}, "structure": {"method": "A learned potential's quench, last relaxed in r²SCAN+rVV10 by our DFT code.", "cubic_cell_side_angstrom": 8.935, "positions_angstrom": {"C": [[7.57, 8.41, 3.99], [1.13, 7.97, 8.61], [3.83, 7.16, 7.67], [4.61, 3.36, 1.51], [1.65, 1.23, 8.22], [7.62, 1.2, 6.92], [7.39, 1.73, 4.45], [1.09, 5.31, 4.96], [6.35, 6.51, 8.05], [1.26, 5.82, 2.52], [0.39, 3.13, 8.79], [0.34, 5.45, 7.29], [3.32, 1.3, 1.41], [7.39, 6.18, 5.47], [8.59, 8.23, 4.82], [5.93, 2.82, 7.72], [0.74, 0.37, 4.83], [5.27, 8.39, 3.1], [7.87, 7.64, 0.48], [8.48, 3.12, 7.6], [3.53, 8.66, 7.52], [2.09, 3.09, 4.41], [3.85, 5.78, 5.21], [6.99, 4.45, 1.68], [6.19, 6.64, 4.93], [8.51, 7.12, 5.78], [8.08, 4.64, 7.24], [3.15, 4.86, 5.96], [5.46, 0.29, 6.17], [5.95, 0.98, 0.99], [0.96, 1.93, 0.38], [4.76, 4.92, 7.71], [1.7, 0.4, 5.97], [6.02, 2.78, 6.18], [2.97, 3.34, 3.24], [3.32, 4.14, 1.11], [7.46, 0.75, 3.21], [0.98, 4.35, 2.02], [7.93, 5.11, 0.68], [3.06, 0.06, 6.14], [4.85, 2.86, 5.31], [4.3, 3.21, 3.0], [3.67, 4.37, 7.14], [8.69, 1.0, 2.33], [8.56, 6.47, 0.98], [8.61, 1.02, 0.86], [6.86, 3.76, 5.42], [0.77, 6.23, 6.12], [5.82, 4.09, 1.05], [8.89, 1.99, 6.5], [4.04, 8.68, 3.95], [6.76, 3.19, 4.04], [3.32, 5.92, 3.9], [1.17, 1.26, 6.96], [4.06, 5.81, 2.8], [6.06, 0.69, 2.51], [6.37, 7.54, 3.74], [8.86, 1.86, 4.92], [5.07, 6.26, 5.68], [4.9, 0.46, 7.7], [1.06, 1.53, 2.79], [7.24, 2.17, 8.04], [3.46, 5.66, 1.45], [6.59, 7.62, 8.8], [2.63, 7.99, 1.92], [4.18, 0.09, 5.31], [6.58, 1.36, 5.83], [1.14, 6.62, 0.35], [7.4, 4.87, 5.96], [1.84, 6.03, 3.87], [1.58, 0.4, 3.59], [5.62, 8.76, 0.01], [1.12, 5.34, 8.5], [8.91, 6.56, 2.43], [5.24, 3.08, 4.04], [8.93, 3.68, 2.98], [8.82, 8.62, 0.33], [0.38, 4.38, 0.57], [4.61, 1.92, 0.75], [7.27, 1.7, 0.53], [2.25, 3.52, 1.96], [1.91, 2.08, 1.58], [7.56, 3.85, 2.92], [5.85, 4.23, 8.45], [2.38, 8.9, 8.56], [0.71, 2.67, 3.87], [1.93, 4.19, 5.46], [2.16, 6.54, 1.52], [5.09, 6.29, 7.24], [4.73, 1.93, 8.15], [7.09, 5.17, 8.32], [2.88, 8.92, 0.99], [2.78, 8.57, 3.3]], "H": [[0.16, 4.95, 4.56], [1.64, 6.84, 6.33], [2.44, 2.2, 4.92], [1.65, 7.09, 4.07], [4.9, 7.81, 2.26], [4.21, 6.03, 0.76], [8.25, 7.59, 6.74], [3.11, 3.99, 0.08], [6.66, 6.89, 2.91], [7.79, 0.17, 7.22], [2.14, 5.04, 8.24], [3.88, 2.57, 5.63], [3.82, 2.25, 7.67], [5.55, 1.54, 2.93], [0.83, 7.88, 7.58], [6.02, 8.28, 6.2], [2.99, 6.63, 7.26], [7.33, 2.57, 1.15], [5.12, 5.62, 2.9], [0.16, 7.59, 2.67], [8.18, 6.15, 3.11], [4.79, 8.27, 0.52], [3.15, 3.49, 7.47], [3.63, 1.23, 2.44], [1.45, 3.71, 6.31], [3.75, 7.02, 8.72]]}}, "density": {"method": "It's an input.", "g_per_cm3": 2.66}, "pressure": {"method": "The static pressure at that density, in r²SCAN+rVV10 by our DFT code.", "known_error": "It was within 1.5 GPa of VASP's in 19 films. It depends on the quench, and isn't a prediction of a deposited film's stress.", "gpa": 8.8}, "thermal_conductivity": {"method": "Calculated by the harmonic theory of Allen and Feldman, in r²SCAN+rVV10 without spin, by our plane-wave PAW DFT code. That relaxed the cell's atoms again at its volume, to 0.003 eV/Å, and found its force constants by perturbation theory, at 500 eV and the k-point (¼, ¼, ¼). They were interpolated to 4×4×4 wavevectors. The long-ranged forces of the Born charges are left out in this cell, where the filled and empty levels at that k-point, which may be a defect's, lie within 0.5 eV, and the levels there are smeared by 0.05 eV. A mode's diffusivity sums its couplings to the others by the heat flux, and we gave that sum's delta function a Gaussian's standard deviation of 2.8 meV, which is four spacings of the lower half of the modes. The modes have Bose–Einstein statistics, and the structure is frozen at every temperature. Anharmonicity, the long free paths of sound waves, any electrons' heat and a film's interfaces are left out.", "known_error": "It failed its check, and can read far too low. For 17 films of silicon nitride, silicon and carbon at room temperature, it gave a median 0.7 of the measured value, and 0.4 to 1.0 for eight in ten. It told them apart no better than one constant does. Hydrogenated silicon came out at a third of the measured value, and a bulk diamond-like carbon at under a tenth. Three carbon films read 0.8 to 1.5 at room temperature, and 0.4 to 0.9 at 100 K.", "cautions": ["Some of these results are doubtful; see the notes after them."], "at_300_k_w_per_m_k": 1.78, "along_x_y_and_z_at_300_k_w_per_m_k": [1.9, 1.48, 1.95], "by_temperature_w_per_m_k": {"100 K": 0.427, "150 K": 0.794, "200 K": 1.16, "250 K": 1.49, "300 K": 1.78, "400 K": 2.21, "500 K": 2.51, "600 K": 2.71}, "notes_on_the_results": {"cautions": ["In this cell, halving or doubling the Gaussian changes the value at 300 K by 12%.", "In this cell, halving or doubling the Gaussian changes the value at 100 K by 39%."]}}, "notes_on_the_results": {"remarks": ["1 of the 6 melts ended with crystallites or stacked layers, and is left out."]}, "run_times": ["r²SCAN+rVV10 relaxation, perturbation theory and Allen–Feldman sums in our DFT code (119 atoms): 346 s on 16 vCPUs (AMD EPYC)."]}